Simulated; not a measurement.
{"formula": "ZrW2", "space_group": "Fd-3m", "property": "core-level binding energy in X-ray photoemission", "of": {"line": "W 4f7/2"}, "method": {"name": "HSE06 without the valence electrons' spin–orbit coupling, with a core electron lifted to the Fermi level on one atom in a supercell of 48 atoms, and the valence electrons relaxed (ΔSCF)", "program": "dft", "known_error": "In our tests without moments, this calculation in HSE06 put 15 measured lines of elements past Ti too low by 0.4 to 2.8 eV, so only differences between one element's crystals should be set against measurements."}, "notes": ["The energies are the calculation's own, with no measured line to set their scale. In the supercell, the DFT code's search for a lower state of the electrons was off. Satellites, vibrations and surfaces are left out."], "caution": "The crystal's structure or ground state is in some doubt; see the notes after the results.", "values": {"binding_energy_from_the_fermi_level_eV": 30.53, "counted_from": "the Fermi level"}, "structure": {"origin_choice": 2, "cell": {"a": 7.632}, "sites": [["Zr", "8a", 0.125, 0.125, 0.125], ["W", "16d", 0.5, 0.5, 0.5]], "relaxed_in": "r²SCAN", "starting_structure": "a measured one from the Crystallography Open Database"}, "ground_state": {"method": "r²SCAN", "program": "dft", "energy_above_hull_meV_per_atom": 0, "magnetic_order": "none"}, "notes_on_the_results": {"notes": ["The same calculation in plain r²SCAN gives 31.15 eV. Part of that difference is the core's own, and alike in all of the element's crystals.", "The remaining notes are on the crystal's structure and ground state.", "Learned potentials relaxed some other structures of this formula and put them higher, and DFT didn't calculate them, so one may still be lower."]}, "run_times": {"this_property": ["HSE06 single point (6 atoms, 6×6×6 k-mesh): 17 s on 16 vCPUs (AMD EPYC).", "HSE06 ΔSCF core-level binding energy from a ground state and a spin-polarised core-hole run (48 atoms, 3×3×3 k-mesh): 22 min on 32 vCPUs (AMD EPYC).", "r²SCAN single point (6 atoms, 6×6×6 k-mesh): 4 s on 4 vCPUs (AMD EPYC).", "r²SCAN ΔSCF core-level binding energy from a ground state and a spin-polarised core-hole run (48 atoms, 3×3×3 k-mesh): 76 s on 16 vCPUs (AMD EPYC).", "Together these used 12 vCPU-hours."]}}